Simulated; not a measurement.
{"formula": "Cu2PSe4", "space_group": "I-42m", "property": "orbital make-up of the electronic states", "method": {"name": "r²SCAN, with Löwdin's projections of the states", "program": "our DFT code", "known_error": "In our tests on 61 crystals, our DFT code and VASP agreed within 0.05 eV on a centre and 1 point on a share nine times in ten, but another choice of orbitals often changes a share by 10 to 60% of itself, and typically moves a centre by 0.1 eV, or by 0.3 for an early metal's d and 0.7 for a metal's p."}, "notes": ["Our DFT code projects the states on free atoms' orbitals, made orthogonal by Löwdin's method, and our own script averages over energy, so counts and shares are approximate.", "A shell's centre is the mean energy of the middle 80% of its filled states, over all its element's atoms, and its marks are the means around their 10% and 90% points. Its count includes its share of the bonds, so a formally empty shell has one too.", "Energies are from the Fermi level, and states are counted down to −12 eV, or −17 for P 3p and Se 4p. A shell may have gaps between its marks, so its centre is a mean and needn't be a level. Weight in a distant band can pull a mark far out, and the centre too.", "Densities of states are of both spins, and are converged to about 5%, except beside narrow peaks and in dips. Those at the Fermi level are averaged over about 0.1 eV, so beside a steep edge they take in its tail.", "The rest of the states lies in shells that aren't named, such as most elements' outer s, or in no orbital, as between the atoms. Most metals' empty p shells aren't projected on, so their neighbours' counts and shares take in part of that weight.", "These states are calculated without spin–orbit coupling, which would split Se 4p."], "values": {"filled_shells": {"Cu 3d": {"electrons_per_atom": 9.7, "centre_eV": -2.23, "lower_mark_eV": -3.6, "upper_mark_eV": -0.8}, "P 3p": {"electrons_per_atom": 3.0, "centre_eV": null, "lower_mark_eV": null, "upper_mark_eV": -2.8}, "Se 4p": {"electrons_per_atom": 4.5, "centre_eV": -3.16, "lower_mark_eV": -6.2, "upper_mark_eV": -0.5}}, "states_at_the_fermi_level_per_eV_per_atom": 0.97, "mean_states_per_eV_per_atom_in_ranges_from_the_fermi_level": {"−1.5 to 0 eV": 0.84, "−0.3 to 0 eV": 1.07, "0 to 0.3 eV": 0.46, "0 to 1.5 eV": 0.094}, "shares_at_the_fermi_level_percent": {"Se 4p": 65, "Cu 3d": 31, "P 3p": 1, "the rest": 4}, "states_at_the_fermi_level_per_eV_per_atom_of_its_element": {"Cu 3d": 1.04, "P 3p": 0.047, "Se 4p": 1.1}}, "structure": {"cell": {"a": 5.679, "c": 9.779}, "sites": [["Cu", "4d", 0, 0.5, 0.25], ["P", "2a", 0, 0, 0], ["Se", "8i", 0.238, 0.238, 0.1197]], "relaxed_in": "r²SCAN", "starting_structure": "a calculated one from the Open Quantum Materials Database"}, "ground_state": {"method": "r²SCAN", "program": "our DFT code", "energy_above_hull_meV_per_atom": 0, "magnetic_order": "none"}, "notes_on_the_results": {"notes": ["Part of P 3p lies far down, among the s bands, which pull its lower mark down to −13.6 eV, and can pull its centre too, which comes out at −6.71 eV, so neither is given as a value.", "Within 1.5 eV of the Fermi level the density of states, per eV and atom and averaged over about 0.1 eV, is highest (1.12) at −0.95 eV. It stays above half of that from −2.58 to −0.58 eV, which reaches beyond those 1.5 eV. Within 1.5 eV of the Fermi level it is lowest (0.000) at +1.05 eV."]}, "run_times": {"this_property": ["Our DFT code, r²SCAN single point with density of states (7 atoms, 7×7×7 k-mesh, 14×14×14 k-mesh for the density of states): 23 s on 16 vCPUs (AMD EPYC)."]}}